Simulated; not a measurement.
{"formula": "Y3Pd4Zn2", "space_group": "C2/m", "property": "Bader charges", "method": {"name": "r²SCAN, with Bader's analysis of the density", "program": "our DFT code", "known_error": "In our tests on over 100 crystals, our DFT code's and VASP's mean charges of an element differed by 0.01 e in the median, and by about 0.3 e at most, in perchlorates, where our DFT code's match a calculation with all the electrons."}, "notes": ["Sites are numbered by element in the order of the structure's list, and are given only where an element's atoms differ by 0.05 e or more.", "A Bader charge is not an oxidation state: in a salt it's usually smaller, and in an alloy it also counts how the atoms share the space.", "Our own script averages the atoms' charges, and gives any maximum of the density on a bond between two like atoms of a non-metal or metalloid to those atoms.", "Electrons between the atoms, as in an electride, count as an atom's unless the density has a maximum there."], "structure": {"cell": {"a": 10.754, "b": 4.27, "c": 8.593, "beta": 114.99}, "sites": [["Y", "2a", 0, 0, 0], ["Y", "4i", 0.359, 0, 0.3069], ["Pd", "4i", 0.0837, 0, 0.4143], ["Pd", "4i", 0.2865, 0, 0.9306], ["Zn", "4i", 0.3409, 0, 0.673]], "relaxed_in": "r²SCAN", "starting_structure": "a calculated one from the Alexandria database"}, "values": {"mean_charges_e": {"Y": 1.74, "Pd": -1.24, "Zn": -0.12}, "charges_of_unlike_sites_e": {"Y1": 1.78, "Y2": 1.72, "Pd1": -1.22, "Pd2": -1.27}, "mean_basin_volumes_Å3": {"Y": 15.7, "Pd": 24.6, "Zn": 16.7}}, "ground_state": {"method": "r²SCAN", "program": "our DFT code", "energy_above_hull_meV_per_atom": 46, "magnetic_order": "none"}, "run_times": {"this_property": ["Our DFT code, r²SCAN single point with Bader charges (9 atoms, 525 k-points): 18 s on 16 vCPUs (AMD EPYC)."]}}